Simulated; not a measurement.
{"formula": "VIrGa", "space_group": "Cmcm", "property": "magnetocrystalline anisotropy and orbital moments", "method": {"name": "r²SCAN with spin–orbit coupling, in the projected form, by second variation, summed by tetrahedra", "program": "dft", "known_error": "On 20 ferromagnetic metals in our tests, given their measured structures and orders, it had the measured easy direction for 16 and the anisotropy constant within a factor of two for 10, but another order can reverse its sign. r²SCAN has no unique form for spins that can tilt. On 60 random magnets with small cells, in the DFT code but with smearing, older PAW data and coarser k-meshes, the spin–orbit part in its multicollinear form, which we trust less, differed from the projected form's by a median of 21%, and had the other sign for 6. In the projected form, second variation came within 10% of self-consistent runs for 56 of the 58 of those that had both."}, "notes": ["With so heavy an element, second variation can be a third off a self-consistent result.", "The anisotropy is for 0 K, and includes the dipolar energy. We haven't tested the orbital moments against measurements."], "caution": "The crystal's structure or ground state is in some doubt; see the notes after the results.", "values": {"anisotropy_constant_MJ_per_m3": 4.71, "anisotropy_energy_meV_per_magnetic_atom": 1.2, "easy_axis": "b", "hard_axis": "a", "direction_is_clear_of_the_k_point_error": true, "orbital_moments_μB": {"spins along b": {"V": 0.036, "Ir": 0.017}, "spins along c": {"V": -0.004, "Ir": 0.022}}}, "structure": {"cell": {"a": 4.201, "b": 9.448, "c": 4.174}, "sites": [["V", "4c", 0, 0.0735, 0.25], ["Ir", "4c", 0, 0.4055, 0.25], ["Ga", "4c", 0, 0.7518, 0.25]], "relaxed_in": "r²SCAN", "starting_structure": "a calculated one from the Alexandria database"}, "ground_state": {"method": "r²SCAN", "program": "dft", "energy_above_hull_meV_per_atom": 35, "magnetic_order": "antiferromagnetic"}, "notes_on_the_results": {"notes": ["In the calculated order, spins are opposed in all of the V–V pairs at 2.51 Å. The real crystal's pattern can be another.", "Spin–orbit coupling is added to the collinear state by second variation. In r²SCAN the spin moments within atomic spheres are V ±1.15, Ir ±0.05 μB.", "The easiest direction is b. Spins along c cost 1.22 meV per magnetic atom more, and along a, the hardest, 1.46. The barrier between the first two is K = 4.71 MJ/m³, to within about 0.34 from the k-points and how they are summed.", "In meV per magnetic atom, the energy along c less that along b is made of +1.20 from spin–orbit coupling in second variation with smearing, +0.01 from removing the smearing and +0.00 from the dipolar fields between the atoms (without a sample's shape). Half the change in each element's spin–orbit energy is V −0.08, Ir +1.22, Ga −0.02. That splits what two elements cause together equally between them, and would add up to the first part if second order were exact.", "Orbital moments are means over a site's atoms, projected on orthogonalised (Löwdin) atomic orbitals, in second variation, and positive where parallel to the atom's spin.", "The dipolar part is summed over the spin density of the run without spin–orbit coupling. It leaves out each atom's field on itself, taking an atom to be all the points that lie nearest to it.", "In its projected form, r²SCAN sees the spin density only along the direction that is being tested, so a tilt of the spins away from that direction has no exchange field.", "The finest k-mesh has 2,592 points. The directions' energies are summed on it by tetrahedra, which have no smearing but converge more slowly with the k-mesh. The density, the spin and orbital moments and the elements' shares have a Gaussian smearing of 0.1 eV. The PAW data and the cutoff, of 627 eV, are the defaults of the DFT code.", "The remaining notes are on the crystal's structure and ground state.", "Only some starts reach its moments, and DFT often gives such a metal moments that the real one lacks, so this one's may not be real."]}, "run_times": {"this_property": ["r²SCAN single point (12 atoms, 324 k-points, spin-polarised): 22 s on 8 vCPUs (Intel Xeon).", "NumPy and SciPy, dipolar sum over the spin density: 3 s on 8 vCPUs (Intel Xeon).", "r²SCAN single point with force-theorem magnetic anisotropy, continued from the converged state (12 atoms, 324 k-points, 2,592-point k-mesh for the non-self-consistent bands, spin-polarised): 5.2 min on 8 vCPUs (Intel Xeon).", "Together these used 45 vCPU-minutes."]}}